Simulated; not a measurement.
{"formula": "Na2CeO3", "space_group": "C2/m", "property": "electric field gradients and quadrupole couplings", "method": {"name": "r²SCAN", "program": "dft", "known_error": "In our tests on 74 crystals, 83 quadrupole couplings of various elements lay typically 10% from the measured ones, and within 25% four times in five, though small ones can be far off."}, "notes": ["The gradients are for atoms at rest. Vzz is the tensor's principal value of largest size. A coupling is the size of eQVzz/h, for the isotope's tabulated quadrupole moment Q (Stone, IAEA, INDC(NDS)-0833, 2021). A site's number counts its element's sites in the structure's order.", "Spin–orbit coupling is left out, which can move the gradients at and beside Ce. In our tests it moved some heavy elements' by next to nothing, and Bi's in Bi₂Se₃ by over half.", "The remaining notes are on the crystal's structure and ground state.", "The gap in r²SCAN is typically 20 to 30% too narrow, by our tests."], "values": {"sites": {"Na1": {"Vzz_1e21_V_per_m2": -1.12, "asymmetry": 0.35, "Vzz_axis": "towards a neighbouring O", "isotope": "23Na", "quadrupole_coupling_size_MHz": 2.82, "highest_NQR_line_MHz": 1.44}, "Na2": {"Vzz_1e21_V_per_m2": 0.71, "asymmetry": 0.14, "Vzz_axis": "at 64° to its shortest bond (to O)", "isotope": "23Na", "quadrupole_coupling_size_MHz": 1.78, "highest_NQR_line_MHz": 0.891}, "Na3": {"Vzz_1e21_V_per_m2": 0.68, "asymmetry": 0.44, "Vzz_axis": "towards a neighbouring O", "isotope": "23Na", "quadrupole_coupling_size_MHz": 1.71, "highest_NQR_line_MHz": 0.882}, "Ce": {"Vzz_1e21_V_per_m2": 12.9, "asymmetry": 0.12}, "O1": {"Vzz_1e21_V_per_m2": -0.75, "asymmetry": 0.12, "isotope": "17O", "quadrupole_coupling_size_MHz": 0.466, "highest_NQR_line_MHz": 0.139}, "O2": {"Vzz_1e21_V_per_m2": -0.79, "asymmetry": 0.25, "isotope": "17O", "quadrupole_coupling_size_MHz": 0.488, "highest_NQR_line_MHz": 0.145}}}, "structure": {"cell": {"a": 6.02, "b": 10.38, "c": 5.835, "beta": 110.5}, "sites": [["Na", "2a", 0, 0, 0], ["Na", "2d", 0, 0.5, 0.5], ["Na", "4g", 0, 0.3426, 0], ["Ce", "4h", 0, 0.1674, 0.5], ["O", "4i", 0.2128, 0, 0.7231], ["O", "8j", 0.2444, 0.1813, 0.2825]], "relaxed_in": "r²SCAN", "starting_structure": "a calculated one from the Alexandria database"}, "ground_state": {"method": "r²SCAN", "program": "dft", "energy_above_hull_meV_per_atom": 0, "magnetic_order": "none"}, "run_times": {"this_property": ["r²SCAN single point with electric field gradients (12 atoms, 240 k-points): 47 s on 4 vCPUs (Intel Xeon)."]}}